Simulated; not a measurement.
{"formula": "Mg3ZnO4", "space_group": "R-3m", "property": "lattice thermal conductivity", "of": {"temperature_K": 300}, "method": {"name": "the phonons' Boltzmann equation with three-phonon, four-phonon and isotope scattering, and wave-like tunnelling between branches, on forces from r²SCAN", "program": "The DFT code, phono3py 4.13 and FourPhonon 1.3, with our own scripts for the force constants", "known_error": "In our test of r²SCAN near 300 K on 44 crystals that are bonded in three dimensions, it lay typically 13% above single crystals' measured values and 50% above polycrystals', and one in ten was off by a factor of 2."}, "notes": ["Mg and Zn are ordered here on sites with like surroundings, over which a real sample may mix them at random. The conductivity is the ordered model's. Scattering by disorder is left out, so the disordered alloy's may be several times lower, above all where it mixes unlike masses.", "The conductivity is a mean over directions, for the perfect lattice as it is at 0 K, whether or not that survives to this temperature.", "The force constants were fitted to the forces in 108 randomly displaced supercells, with Born charges found by perturbation theory with r²SCAN.", "The strongest bonds set the cubic forces' share, which says little of a loosely held atom.", "The carriers' medians are weighted by the heat that each mode carries, and that of the free path needn't be the product of the other two. These medians follow whichever modes still carry the heat, so more scattering can raise them.", "Branches are counted from the lowest at each wavevector.", "The phonons' mesh has 1,521 wavevectors, and a listed mode's share of the heat is that of all its equivalent wavevectors together. The modes nearest Γ also stand for the longer waves that the mesh misses, so their shares, and those of the lowest frequencies, depend on the mesh.", "Tunnelling between branches is in the conductivity, and is left out of the shares of the heat and of the medians.", "The grains' walls are taken to scatter every phonon. The values by axis within one grain have the bulk crystal's tunnelling.", "An element's sites are numbered in the order in which the structure lists them.", "Wavevectors q are in the reciprocal axes of the conventional cell.", "The remaining notes are on the crystal's structure and ground state.", "The gap in r²SCAN is typically 20 to 30% too narrow, by our tests."], "values": {"conductivity_W_per_m_K": 13, "conductivity_by_axis_W_per_m_K": {"a": 15, "b": 15, "c": 9.3}, "isotopically_pure_conductivity_W_per_m_K": 14, "conductivity_in_100_nm_grains_W_per_m_K": 9.6, "conductivity_by_axis_within_one_100_nm_grain_W_per_m_K": {"a": 12, "b": 12, "c": 4.5}, "frequency_below_which_heat_is_carried_in_100_nm_grains_cm-1": {"50%": 230, "90%": 417}, "percent_of_heat_by_the_lowest_three_branches_in_100_nm_grains": 35, "lattice_thermal_diffusivity_mm2_per_s": 3.9, "isochoric_heat_capacity_MJ_per_m3_K": 3.38, "heat_carriers": {"median_free_path_nm": 12, "median_speed_km_per_s": 4.2, "median_lifetime_ps": 2.9, "percent_of_heat_capacity_that_carries_half_the_heat": 2.3}, "frequency_below_which_heat_is_carried_cm-1": {"50%": 143, "90%": 390}, "percent_of_heat_by_frequency_cm-1": {"0 to 50": 10, "50 to 100": 29, "100 to 150": 12, "150 to 200": 7, "200 to 250": 9, "250 to 300": 11, "300 to 350": 7, "350 to 400": 5, "400 to 450": 4, "over 450": 5}, "percent_of_heat_by_branch": {"1": 10, "2": 19, "3": 22, "4": 7, "5": 8, "6": 5, "7 to 24": 30}, "modes_that_carry_the_most_heat": [{"branch": 3, "at": "q = (0, 0, 1/3)", "equivalent_wavevectors": 2, "frequency_cm-1": 34, "speed_km_per_s": 8.9, "lifetime_ps": 240, "percent_of_heat": 7.2}, {"branch": 2, "at": "q = (0, 1/13, 1/3)", "equivalent_wavevectors": 6, "frequency_cm-1": 57, "speed_km_per_s": 4.9, "lifetime_ps": 39, "percent_of_heat": 3.1}, {"branch": 2, "at": "q = (0, 1/13, 2/3)", "equivalent_wavevectors": 6, "frequency_cm-1": 67, "speed_km_per_s": 5.0, "lifetime_ps": 49, "percent_of_heat": 3.1}, {"branch": 3, "at": "q = (1/13, 0, 0)", "equivalent_wavevectors": 6, "frequency_cm-1": 83, "speed_km_per_s": 7.5, "lifetime_ps": 14, "percent_of_heat": 3.0}, {"branch": 3, "at": "q = (1/13, 0, 1/3)", "equivalent_wavevectors": 6, "frequency_cm-1": 90, "speed_km_per_s": 7.3, "lifetime_ps": 13, "percent_of_heat": 2.3}, {"branch": 1, "at": "q = (0, 1/13, 1/3)", "equivalent_wavevectors": 6, "frequency_cm-1": 55, "speed_km_per_s": 5.4, "lifetime_ps": 20, "percent_of_heat": 1.9}, {"branch": 3, "at": "q = (0, 0, 2/3)", "equivalent_wavevectors": 2, "frequency_cm-1": 68, "speed_km_per_s": 8.7, "lifetime_ps": 52, "percent_of_heat": 1.9}, {"branch": 1, "at": "q = (0, 1/13, 2/3)", "equivalent_wavevectors": 6, "frequency_cm-1": 66, "speed_km_per_s": 4.6, "lifetime_ps": 31, "percent_of_heat": 1.7}], "heat_capacity_weighted_anharmonic_linewidth_percent_of_frequency": 1.6, "cubic_forces_at_classical_thermal_displacements_percent_of_harmonic": 14, "four_phonon_percent_of_heat_carrying_phonons_scattering": 10, "tunnelling_percent_of_conductivity": 4}, "structure": {"cell": {"a": 2.987, "c": 29.208}, "sites": [["Mg", "3a", 0, 0, 0], ["Mg", "6c", 0, 0, 0.2503], ["Zn", "3b", 0, 0, 0.5], ["O", "6c", 0, 0, 0.1237], ["O", "6c", 0, 0, 0.3748]], "relaxed_in": "r²SCAN", "starting_structure": "a calculated one from the Materials Project"}, "ground_state": {"method": "r²SCAN", "program": "dft", "energy_above_hull_meV_per_atom": 26, "magnetic_order": "none"}, "notes_on_the_results": {"notes": ["The conductivity would be 12% higher without four-phonon scattering, and 2% lower in the relaxation-time approximation.", "Our own correction for the longest sound waves, which phono3py's mesh samples poorly, gives 3% of the conductivity.", "Tunnelling isn't calculated again for the mean values without four-phonon scattering, with one isotope of each element and in grains, but is held at 0.58 W/(m K).", "By the fitted force constants, the lowest optical mode at Γ is 126 cm⁻¹, moving the atoms mostly perpendicular to c, with 62% of its kinetic energy on Zn, 24% on Mg (16% on Mg1) and 14% on O (14% on O2); and the lowest mode of the waves that double the cell, at q = (0, 0, 3/2), is 74 cm⁻¹, moving the atoms mostly perpendicular to c, with 71% of its kinetic energy on Zn, 16% on O (14% on O1) and 13% on Mg (13% on Mg2).", "A separate calculation of its harmonic spectrum, by frozen waves, found no imaginary mode at its own wavevectors."]}, "run_times": {"this_property": ["Drawing of randomly displaced supercells: 1 s on 4 vCPUs (Intel Xeon).", "r²SCAN single point, 110 runs: from 7 s (24 atoms, 18 k-points) to 20 s (40 atoms, 12 k-points) on 4 vCPUs (AMD EPYC), summing to 22 min.", "r²SCAN single point, 2 runs (40 atoms, 24 k-points): 11 to 13 s each on 16 vCPUs (AMD EPYC).", "r²SCAN DFPT permittivity and Born charges with their ground state (8 atoms, 128 k-points, further k-points of its own for the field's response): 13 s on 4 vCPUs (AMD EPYC).", "phono3py and FourPhonon, phonon Boltzmann transport with three-phonon scattering and randomly sampled four-phonon processes, after a fit of force constants to given forces (8 atoms, 1,521 three-phonon q-points): 2.0 min on 16 vCPUs (Intel Xeon).", "Together these used 2.1 vCPU-hours."]}}